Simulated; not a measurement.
{"formula": "Np2VCl8", "space_group": "C2/m", "property": "effective masses", "method": {"name": "r²SCAN+U+rVV10 without spin–orbit coupling or phonons, as the bare bands' conductivity masses, averaged over each edge's carriers at 300 K", "program": "The DFT code and BoltzTraP2 26.3.1"}, "notes": ["A carrier's mass is the harmonic mean over directions.", "The distance to the next band is the least at one k-point, among the states within 0.1 eV of the edge.", "A density-of-states mass is that of one band with both spins which would hold as many carriers.", "The moments are held in their order, which a real crystal may have lost at 300 K. Another order, even of nearly the same energy, can halve or double a heavy mass.", "Values are capped at 50 mₑ. A heavier mass is only rough, and the interpolation's noise can make it far too light.", "These masses can depend strongly on the U, and with the same U two codes differed by a quarter in one of our tests. Real carriers in such a crystal may hop as small polarons, which are left out.", "In reality an actinide's 5f bands are much changed by spin–orbit coupling and by correlation, which are left out, so the figures for any edge that is made of them are only a rough guide.", "Coordinates of k are in the reciprocal axes of the conventional cell.", "The remaining notes are on the crystal's structure and ground state.", "A partly filled 5f shell has several states in r²SCAN, and a calculation can end in one that is up to 0.1 eV per atom above the lowest, with another gap and another ranking of the magnetic orders.", "The ground state's moments on neptunium are the spins alone, without the orbital moments that spin–orbit coupling brings. The real moments on neptunium, and their order, may be quite different, or they may vanish.", "r²SCAN puts the filled 5f levels of neptunium too high and the empty ones too low, so the real gap may be much wider than r²SCAN's, as it was by 1.5 to 2 eV in our tests of three dioxides.", "With spin–orbit coupling a gap in r²SCAN+U+rVV10 is usually too narrow, so it needn't be nearer the real one than the gap without.", "r²SCAN+U+rVV10 can choose the wrong magnetic order, or give one to a crystal that really has none."], "caution": "Some of these results are doubtful; see the notes after them.", "structure": {"cell": {"a": 19.683, "b": 3.904, "c": 7.252, "beta": 94.84}, "sites": [["Np", "4i", 0.3453, 0, 0.6777], ["V", "2a", 0, 0, 0], ["Cl", "4i", 0.1027, 0, 0.5297], ["Cl", "4i", 0.1267, 0, 0.0274], ["Cl", "4i", 0.2608, 0, 0.3111], ["Cl", "4i", 0.4916, 0, 0.777]], "relaxed_in": "r²SCAN+U+rVV10 (U = 1 eV on V)", "starting_structure": "a calculated one from the Alexandria database"}, "values": {"electron_mass_mₑ": 41, "electron_masses_by_direction_mₑ": {"along b": 17, "at 28° from [101]": "over 50", "at 22° from [10−1]": "over 50"}, "electron_mass_within_layers_mₑ": 30, "electron_density_of_states_mass_mₑ": 20, "effective_density_of_conduction_states_at_300_K_per_cm3": 2.2e+21, "conduction_bottom_at": "near k = (1, 0.18, 0)", "distance_to_the_next_conduction_band_of_its_spin_eV": 0.0, "distance_to_the_conduction_bottom_of_the_other_spin_eV": 0.77, "hole_mass_mₑ": 8.3, "hole_masses_by_direction_mₑ": {"along b": 3.0, "normal to the bc plane": 44, "along c": "over 50"}, "hole_mass_within_layers_mₑ": 5.7, "hole_density_of_states_mass_mₑ": 10, "effective_density_of_valence_states_at_300_K_per_cm3": 8.2e+20, "valence_top_at": "zone-boundary point k = (1, 0, −0.5)", "distance_to_the_next_valence_band_of_its_spin_eV": 0.0, "distance_to_the_valence_top_of_the_other_spin_eV": 0.16}, "ground_state": {"method": "r²SCAN+U+rVV10", "program": "dft", "energy_above_hull_meV_per_atom": 51, "magnetic_order": "ferrimagnetic", "kind_of_order_is_decided_in_this_method": false}, "notes_on_the_results": {"notes": ["Electrons, whose edge lies at a point near k = (1, 0.18, 0): 17.4 mₑ along b, 95 at 28° from [101] and 200 at 22° from [10−1], with a harmonic mean of 41.1. Within the layers the mass runs from 17.4 mₑ along b to 96 at 17° from [101], with a harmonic mean of 29.5, or 25.8 with the heavier counted as 50. Their density-of-states mass, that of one band with both spins which would hold as many carriers as all their valleys do, is 20.0 mₑ. At the edge's own wavevector, the next band of its spin lies 0.06 eV higher. Among the states within 0.1 eV of the edge, that vertical distance falls to zero. The other spin's edge lies about 0.77 eV higher.", "Holes, whose edge lies at the zone-boundary point k = (1, 0, −0.5): 2.97 mₑ along b, 44.2 normal to the bc plane and 430 along c, with a harmonic mean of 8.29. Within the layers the mass runs from 2.97 mₑ along b to 62 at 17° from [101], with a harmonic mean of 5.66, or 5.60 with the heavier counted as 50. Their density-of-states mass, that of one band with both spins which would hold as many carriers as all their valleys do, is 10.2 mₑ. At the edge's own wavevector, the next band of its spin lies 0.10 eV lower. Among the states within 0.1 eV of the edge, that vertical distance falls to zero. The other spin's edge lies about 0.16 eV lower.", "HSE06 puts the conduction bottom at zone-boundary point k = (1, 0, 0), so the electrons' masses may differ from these.", "HSE06 puts the valence top at zone-boundary point k = (0, 0, 0.5), so the holes' masses may differ from these.", "The gap of these bands, 1.76 eV, is well under HSE06's, 3.00, so their edges may be other states than the real ones, or have other shapes.", "The remaining notes are on the crystal's structure and ground state.", "The magnetic order is undecided, since the lowest states are too close to rank with confidence."], "on_the_method": {"known_error": "We have no test on magnets or on bands as narrow as its electrons' and holes', whose masses depend strongly on the functional and the U, and whose real carriers often hop as small polarons."}}, "run_times": {"this_property": ["r²SCAN+U+rVV10 single point with band energies, 6 runs (11 atoms, 160 k-points, spin-polarised): from 54 s (bands at 264 k-points) to 3.1 min (bands at 248 k-points) on 16 vCPUs, summing to 10 min.", "BoltzTraP2, band interpolation and Boltzmann transport (11 atoms, 17 bands, 536 irreducible k-points): 9 s on 4 vCPUs (AMD EPYC).", "Together these used 2.8 vCPU-hours."]}}